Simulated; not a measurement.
{"formula": "BiSb7", "space_group": "Pm", "property": "orbital make-up of the electronic states", "method": {"name": "r²SCAN+rVV10, with Löwdin's projections of the states", "program": "our DFT code", "known_error": "In our tests on 61 crystals, our DFT code and VASP agreed within 0.05 eV on a centre and 1 point on a share nine times in ten, but another choice of orbitals often changes a share by 10 to 60% of itself, and typically moves a centre by 0.1 eV, or by 0.3 for an early metal's d and 0.7 for a metal's p."}, "notes": ["Our DFT code projects the states on free atoms' orbitals, made orthogonal by Löwdin's method, and our own script averages over energy, so counts and shares are approximate.", "A shell's centre is the mean energy of the middle 80% of its filled states, over all its element's atoms, and its marks are the means around their 10% and 90% points. Its count includes its share of the bonds, so a formally empty shell has one too.", "Energies are from the Fermi level, and states are counted down to −17 eV. A shell may have gaps between its marks, so its centre is a mean and needn't be a level. Weight in a distant band can pull a mark far out, and the centre too.", "Densities of states are of both spins, and are converged to about 5%, except beside narrow peaks and in dips. Those at the Fermi level are averaged over about 0.1 eV, so beside a steep edge they take in its tail.", "The rest of the states lies in shells that aren't named, such as most elements' outer s, or in no orbital, as between the atoms.", "These states are calculated without spin–orbit coupling, which would split Bi 6p and Sb 5p."], "values": {"filled_shells": {"Bi 6s": {"electrons_per_atom": 1.9, "centre_eV": -11.3, "lower_mark_eV": -12.9, "upper_mark_eV": -5.8}, "Bi 6p": {"electrons_per_atom": 3.0, "centre_eV": -3.37, "lower_mark_eV": -8.3, "upper_mark_eV": -1.2}, "Sb 5s": {"electrons_per_atom": 1.8, "centre_eV": -9.48, "lower_mark_eV": -12.0, "upper_mark_eV": -4.3}, "Sb 5p": {"electrons_per_atom": 3.2, "centre_eV": -3.39, "lower_mark_eV": -8.1, "upper_mark_eV": -1.3}}, "states_at_the_fermi_level_per_eV_per_atom": 0.063, "mean_states_per_eV_per_atom_in_ranges_from_the_fermi_level": {"−1.5 to 0 eV": 0.34, "−0.3 to 0 eV": 0.066, "0 to 0.3 eV": 0.11, "0 to 1.5 eV": 0.54}, "shares_at_the_fermi_level_percent": {"Sb 5p": 65, "Sb 5s": 15, "Bi 6p": 13, "Bi 6s": 2, "the rest": 4}, "states_at_the_fermi_level_per_eV_per_atom_of_its_element": {"Bi 6s": 0.012, "Bi 6p": 0.067, "Sb 5s": 0.011, "Sb 5p": 0.047}}, "structure": {"cell": {"a": 6.314, "b": 4.352, "c": 9.16, "beta": 93.98}, "sites": [["Bi", "1a", 0, 0, 0], ["Sb", "1a", 0.0042, 0, 0.5031], ["Sb", "1a", 0.468, 0, 0.5347], ["Sb", "1a", 0.4765, 0, 0.0381], ["Sb", "1b", 0.5038, 0.5, 0.7478], ["Sb", "1b", 0.5065, 0.5, 0.2513], ["Sb", "1b", 0.9661, 0.5, 0.7763], ["Sb", "1b", 0.9688, 0.5, 0.2901]], "relaxed_in": "r²SCAN+rVV10", "starting_structure": "a calculated one from the Open Quantum Materials Database"}, "ground_state": {"method": "r²SCAN+rVV10", "program": "our DFT code", "energy_above_hull_meV_per_atom": 6, "magnetic_order": "none"}, "notes_on_the_results": {"notes": ["Within 1.5 eV of the Fermi level the density of states, per eV and atom and averaged over about 0.1 eV, is highest (0.76) at +0.65 eV. Within 1.5 eV of the Fermi level it is lowest (0.031) at −0.05 eV."]}, "run_times": {"this_property": ["Our DFT code, r²SCAN+rVV10 single point with density of states (8 atoms, 192 k-points, 1,320-point k-mesh for the density of states): 69 s on 16 vCPUs (AMD EPYC)."]}}